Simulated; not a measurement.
{"formula": "HfAgAu", "space_group": "P4/mmm", "property": "magnetic ground state among collinear orders", "method": {"name": "r²SCAN", "program": "dft", "known_error": "On metals with no moment on V to Ni or in an f shell in our tests, it told rightly whether a magnet has a net moment or is an antiferromagnet in 4 of 7, gave moments to 7 of 18 that have no magnetic order, and made weak magnets' moments several times too large. Its competing phases and elements may have used any of our builds. Put on one zero, their energies agreed within 0.13 meV per atom in nine of ten, but about one magnetic run in fifty ended in another state."}, "notes": ["The moments are spins alone, and a site's is that within a sphere whose radius is about 0.4 of its atom's shortest bond.", "A label such as Hf1 counts that element's sites, in the structure's order.", "The values with spin–orbit coupling rest on a further run, with no atom moved and the spins started along c. All the others leave it out.", "The polarisation is averaged over about 0.1 eV."], "caution": "Some of these results are doubtful; see the notes after them.", "structure": {"cell": {"a": 3.535, "c": 8.809}, "sites": [["Hf", "1a", 0, 0, 0], ["Hf", "1d", 0.5, 0.5, 0.5], ["Ag", "2g", 0, 0, 0.331], ["Au", "2h", 0.5, 0.5, 0.1695]], "relaxed_in": "r²SCAN", "starting_structure": "a calculated one from the Open Quantum Materials Database"}, "values": {"magnetic_order": "ferrimagnetic", "kind_of_order_is_decided_in_this_method": false, "net_moment_μB_per_formula_unit": 0.1, "magnetisation_T": 0.021, "site_moments_μB": {"Hf1": 0.11, "Hf2": [0.19, -0.19]}, "spin_polarisation_at_fermi_level_percent": 18, "with_spin_orbit": {"sizes_of_spin_moments_μB": {"Hf": {"from": 0.08, "to": 0.22}}, "net_spin_moment_μB_per_formula_unit": 0.06}, "without_it_on_the_same_k_points": {"sizes_of_spin_moments_μB": {"Hf": {"from": 0.1, "to": 0.23}}, "net_spin_moment_μB_per_formula_unit": 0.08}, "list_of_orders": [{"order": "parallel spins on Hf2 with Hf1 opposed", "energy_meV_per_magnetic_atom": -0.9}, {"order": "parallel spins", "energy_meV_per_magnetic_atom": 0}, {"order": "the ground state's order (spins opposed in all of the Hf2–Hf2 pairs at 8.81 Å)", "energy_meV_per_magnetic_atom": 1.3}, {"order": "no moments", "energy_meV_per_magnetic_atom": 9.5}]}, "ground_state": {"method": "r²SCAN", "program": "dft", "energy_above_hull_meV_per_atom": 82}, "notes_on_the_results": {"notes": ["By their coarse meshes of k-points, the list's energies can be several meV off.", "The magnetic order is undecided, since the lowest states are too close to rank with confidence. The values are for one of them. Spins are parallel out to 5.00 Å, and opposed in half of the Hf1–Hf2 pairs at 5.06 Å and in none of the Hf1–Hf1 pairs at 7.07 Å. DFT often gives a metal weak moments that the real one lacks, so this one's may not be real.", "This is the lowest state found from seven collinear starts. The list's distances and energies, per Hf, are from rougher runs with fewer k-points, on the structure relaxed from parallel spins. With the full k-points, and relaxed only where that promised a gain, this state lies 0.6 meV per Hf below the state that is the list's zero. Relaxing this order promised next to no gain, so its structure is the one to which the parallel start relaxed."]}}